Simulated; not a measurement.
{"formula": "YNiPt", "space_group": "Imma", "property": "electric field gradients and quadrupole couplings", "method": {"name": "r²SCAN", "program": "our DFT code", "known_error": "These runs use's own PAW data, which differ from the ground state's."}, "notes": ["The gradients are for atoms at rest. Vzz is the tensor's principal value of largest size. A coupling is the size of eQVzz/h, for the isotope's tabulated quadrupole moment Q (Stone, IAEA, INDC(NDS)-0833, 2021).", "Spin–orbit coupling is left out, which can move the gradients at and beside Pt. In our tests it moved some heavy elements' by next to nothing, and Bi's in Bi₂Se₃ by over half.", "We haven't compared a gradient at Pt with measurement, so the known error doesn't cover it."], "caution": "Some of these results are doubtful; see the notes after them.", "structure": {"cell": {"a": 5.102, "b": 5.435, "c": 7.293}, "sites": [["Y", "4e", 0, 0.25, 0.6197], ["Ni", "4c", 0.25, 0.25, 0.25], ["Pt", "4a", 0, 0, 0]], "relaxed_in": "r²SCAN", "starting_structure": "a calculated one from the Alexandria database"}, "values": {"sites": {"Y": {"Vzz_1e21_V_per_m2": -1.05, "asymmetry": 0.7}, "Ni": {"Vzz_1e21_V_per_m2": -3.27, "asymmetry": 0.69, "isotope": "61Ni", "quadrupole_coupling_size_MHz": 12.8, "highest_NQR_line_MHz": 6.9}, "Pt": {"Vzz_1e21_V_per_m2": -26.3, "asymmetry": 0.26, "Vzz_axis": "at 38° to its shortest bond (to Ni)"}}}, "ground_state": {"method": "r²SCAN", "program": "our DFT code", "energy_above_hull_meV_per_atom": 54, "magnetic_order": "none"}, "notes_on_the_results": {"notes": ["By Löwdin's projections in our DFT code, Pt's d orbitals hold 8.98 electrons, and dxy + dx²−y² − (dxz + dyz)/2 − dz² is +0.06, with z along the axis of Vzz. These counts move charge from anions to cations, so they compare only between sites with like neighbours, and to about 0.03 electron. A positive imbalance makes Vzz more positive, but uneven p orbitals, which aren't counted, often outweigh it.", "The gradient at Pt is what is left of large parts that cancel.", "The gradient at Ni is less sure than the known error says. In our repeats of gradients over 0.3 × 10²¹ V/m² that passed our other checks, our DFT code's and VASP's sizes differed by over a quarter at 17 of 48 sites of Ni, against 4% of the sites of most other elements.", "At Y and Ni, a coarser mesh of k-points may change the gradient by up to a quarter, or by 0.04 × 10²¹ V/m² where it is small."]}, "run_times": {"this_property": ["Our DFT code, r²SCAN single point with electric field gradients (6 atoms, 16×16×16 k-mesh): 2.0 min on 4 vCPUs (Intel Xeon).", "Our DFT code, r²SCAN single point with electric field gradients on a coarser k-mesh as a check (6 atoms, 2,000 k-points): 89 s on 4 vCPUs (Intel Xeon).", "Our DFT code, r²SCAN single point (6 atoms, 10×10×10 k-mesh): 27 s on 4 vCPUs (AMD EPYC).", "Together these used 16 vCPU-minutes."]}}